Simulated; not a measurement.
{"formula": "CsMnSn3O8", "space_group": "P1", "property": "refractive index and optical absorption", "method": {"name": "r²SCAN+U by independent particles, moved to HSE06's gap, without excitons, local fields, phonons or spin–orbit coupling", "program": "dft", "known_error": "We have no test on magnets, and in our tests on 54 other crystals with direct gaps over 1.2 eV, it missed the refractive index measured below the gap by 3% on average."}, "notes": ["In a magnet one shift for all transitions is crude, and those within an ion's own shell, which colour many such crystals, are missing.", "The onsets share the error of HSE06's gap. In our tests on 44 magnetic insulators of 3d metals, HSE06 missed the measured gap, mostly an edge of absorption, by 0.7 eV on average, and was usually too wide.", "The remaining notes are on the crystal's structure and ground state.", "In our tests on oxides, the gap in r²SCAN with a U missed measured ones by 0.5 eV on average, and was about as often too wide as too narrow.", "r²SCAN+U can choose the wrong magnetic order, or give one to a crystal that really has none."], "structure": {"cell": {"a": 3.224, "b": 7.513, "c": 7.601, "alpha": 87.73, "beta": 79.75, "gamma": 78.7}, "sites": [["Cs", "1a", 0, 0, 0], ["Mn", "1a", 0.3583, 0.5158, 0.8158], ["Sn", "1a", 0.1796, 0.1986, 0.5174], ["Sn", "1a", 0.6724, 0.4942, 0.1719], ["Sn", "1a", 0.865, 0.8143, 0.4953], ["O", "1a", 0.0142, 0.3866, 0.7058], ["O", "1a", 0.0511, 0.6301, 0.2923], ["O", "1a", 0.2868, 0.3668, 0.0455], ["O", "1a", 0.3553, 0.9553, 0.368], ["O", "1a", 0.3581, 0.7059, 0.6268], ["O", "1a", 0.6581, 0.6469, 0.9456], ["O", "1a", 0.6927, 0.2992, 0.3695], ["O", "1a", 0.6929, 0.0574, 0.6403]], "relaxed_in": "r²SCAN+U (U = 1.7 eV on Mn)", "starting_structure": "a guess, made by putting other elements into another crystal's structure, and relaxing or resizing it with learned potentials"}, "values": {"refractive_index_at_long_wavelengths": 1.96, "electronic_permittivity": 3.84, "refractive_index_at_589_nm": 2.01, "refractive_index_at_589_nm_by_polarisation": {"at 37° from b": 1.95, "at 36° from c": 1.99, "at 29° from a": 2.09}, "birefringence_at_long_wavelengths": 0.121, "birefringence_at_589_nm": 0.137, "abbe_number": null, "onset_of_direct_absorption_at_1_per_μm_eV": 2.94, "onset_above_band_gap_eV": 0.34, "onset_of_direct_absorption_at_10_per_μm_eV": 4.52, "direct_absorption_at_589_nm_per_μm": 0, "efficiency_of_an_ideal_solar_cell_0.5_μm_thick_by_direct_absorption_percent": 3.5}, "ground_state": {"method": "r²SCAN+U", "program": "dft", "energy_above_hull_meV_per_atom": 0, "magnetic_order": "antiferromagnetic"}, "notes_on_the_results": {"notes": ["Every transition is moved up by 1.08 eV, which makes the least direct gap 2.68 eV, as in HSE06. The band gap in HSE06 is 2.60 eV, and without phonons nothing is absorbed between the two.", "The transition across r²SCAN+U's least direct gap is weak: its Kane energy 2|p|²/m is 0.04 eV, as a mean over polarisations. The first transition at that point whose mean Kane energy is 1 eV or more lies 2.07 eV higher.", "Some polarisation reaches 1 per μm at 2.92 eV, and each has done so by 3.13 eV. But they don't all reach it at once until 4.07 eV.", "Up to 10 eV, the mean ε₂, smoothed by 0.1 eV, has a peak of 0.29 at 3.1 eV.", "The mean index rises by 0.0454 from 656 to 486 nm, for an Abbe number of 22.3, which doesn't count, since the crystal absorbs at or near those wavelengths.", "Sunlight (AM1.5G) offers 5.0 mA/cm² above the band gap of 2.60 eV, of which a film 500 nm thick on a mirror, with no reflection at its front, absorbs 1.7 by direct transitions. With only the radiative loss of a perfect absorber with that gap, a film's efficiency would be 3.5%."]}, "run_times": {"this_property": ["HSE06 single point with band energies (26 atoms, 24 k-points, bands at 5 k-points, spin-polarised): 57 s on 16 vCPUs (AMD EPYC).", "r²SCAN+U single point with independent-particle optics (26 atoms, 120 k-points, 60-point k-mesh for the optics, 201 bands, k·p interpolation between the k-points, spin-polarised): 2.6 min on 16 vCPUs (AMD EPYC).", "r²SCAN+U single point with independent-particle optics (26 atoms, 120 k-points, 1 k-point for the optics, 47 empty bands, spin-polarised): 78 s on 16 vCPUs (AMD EPYC).", "Together these used 77 vCPU-minutes."]}}